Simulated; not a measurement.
{"formula": "Cs2LiYbAt6", "space_group": "Fm-3m", "property": "band gap", "method": {"name": "HSE06, without phonons or spin–orbit coupling", "program": "dft", "known_error": "We have no test on such magnets, and in our tests on 44 magnetic insulators of 3d metals HSE06 missed the measured gap by 0.7 eV on average."}, "notes": ["Whether the gap is direct is judged in the zone of the magnetic cell, which is twice as large as the crystal's primitive cell and folds its bands.", "HSE06 with spin–orbit coupling isn't set up here for magnets.", "Spin–orbit coupling, which is left out, splits a partly filled f shell, and may change this gap markedly.", "The remaining notes are on the crystal's structure and ground state.", "Nearly all the compounds of At from which the hull is built are copies of like elements' compounds, so a missing competing phase is likelier than usual.", "r²SCAN binds trivalent Yb too weakly, by about 0.6 eV for each Yb atom beyond its usual error, and divalent YbCl₂ by 0.4, in our tests against measurement. It also puts Yb's filled 4f levels too high, which narrows the gap of a compound of divalent Yb or closes it. Spin–orbit coupling, left out unless a result names it, is strong in At. In our r²SCAN tests it raised four astatides' formation energies by 0.2 eV per At atom, lowered KAtF₄'s by as much, and narrowed the astatides' gaps by up to 0.9 eV.", "r²SCAN+rVV10 can give a metal moments that are too large, or that the real one lacks, and can choose the wrong order."], "caution": "The crystal's structure or ground state is in some doubt; see the notes after the results.", "structure": {"cell": {"a": 12.148}, "sites": [["Cs", "8c", 0.25, 0.25, 0.25], ["Li", "4a", 0, 0, 0], ["Yb", "4b", 0.5, 0.5, 0.5], ["At", "24e", 0.2462, 0, 0]], "relaxed_in": "r²SCAN+rVV10", "starting_structure": "a guess, made by putting other elements into another crystal's structure, with its cell estimated from like compounds, by learned potentials and a fit to DFT's volumes"}, "values": {"band_gap_eV": 0.47, "gap_type": "indirect, but nearly direct", "least_direct_gap_eV": 0.48, "band_gap_with_spin_orbit_eV": null}, "ground_state": {"method": "r²SCAN+rVV10", "program": "dft", "energy_above_hull_meV_per_atom": 17, "band_gap_eV": 0.0, "magnetic_order": "antiferromagnetic", "kind_of_order_is_decided_in_this_method": false}, "notes_on_the_results": {"notes": ["The remaining notes are on the crystal's structure and ground state.", "One compound that might be among its lowest competing phases, Yb₆At₁₃ (structure by analogy, space group P-1, with 38 atoms in its primitive cell), went uncalculated, so the energy above the hull may be too low.", "The magnetic order is undecided, since the states that were compared may fill their orbitals differently.", "In its magnetic order, a distortion shifts atoms by up to 0.01 Å, which is averaged out in the structure that is given.", "A further run with spin–orbit coupling ended with markedly other moments than the ground state's, which may or may not be the coupling's doing."]}, "run_times": {"this_property": ["HSE06 single point with band energies, with its SCF unconverged, 2 runs (20 atoms, 8 k-points, spin-polarised): 2.5 min (bands at 6 k-points) and 2.8 min (bands at 3 k-points) on 32 vCPUs (Intel Xeon).", "HSE06 single point with band energies, 2 runs (20 atoms, 8 k-points, spin-polarised): 25 min (bands at 3 k-points) and 29 min (bands at 6 k-points) on 32 vCPUs (Intel Xeon).", "Together these used 31 vCPU-hours."]}}